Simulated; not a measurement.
{"formula": "C5H6NO7V3", "space_group": "P2_1", "property": "effective masses", "method": {"name": "r²SCAN+rVV10 without spin–orbit coupling or phonons, as the bare bands' conductivity masses, averaged over each edge's carriers at 300 K", "program": "The DFT code and BoltzTraP2 26.3.1", "known_error": "We have no test on magnets or on bands as narrow as its electrons' and holes', whose masses depend strongly on the functional, and whose real carriers often hop as small polarons."}, "notes": ["The layers lie in the ab plane.", "A carrier's mass is the harmonic mean over directions.", "The distance to the next band is the least at one k-point, among the states within 0.1 eV of the edge.", "The moments are held in their order, which a real crystal may have lost at 300 K. Another order, even of nearly the same energy, can halve or double a heavy mass.", "Values are capped at 50 mₑ. A heavier mass is only rough, and the interpolation's noise can make it far too light.", "The remaining notes are on the crystal's structure and ground state.", "Without a U, the gap in r²SCAN+rVV10 of a compound with moments on an open d shell can be several times too narrow.", "r²SCAN+rVV10 can choose the wrong magnetic order, or give one to a crystal that really has none."], "caution": "Some of these results are doubtful; see the notes after them.", "values": {"electron_mass_mₑ": 47, "electron_masses_by_direction_mₑ": {"along b": 18, "at 2° from c": "over 50", "at 2° from the normal to the bc plane": "over 50"}, "electron_mass_within_layers_mₑ": 35, "electron_density_of_states_mass_mₑ": 18, "effective_density_of_conduction_states_at_300_K_per_cm3": 2e+21, "distance_to_the_next_conduction_band_of_its_spin_eV": 0.0, "hole_mass_mₑ": "over 50", "hole_masses_by_direction_mₑ": {"along b": 23, "along a": "over 50", "normal to the ab plane": "over 50"}, "hole_mass_within_layers_mₑ": 38, "hole_density_of_states_mass_mₑ": 12, "effective_density_of_valence_states_at_300_K_per_cm3": 1.1e+21, "distance_to_the_next_valence_band_of_its_spin_eV": 0.0}, "structure": {"cell": {"a": 7.465, "b": 6.599, "c": 9.962, "beta": 98.46}, "sites": [["N", "2a", 0.1465, 0.015, 0.1833], ["H", "2a", 0.0889, 0.3075, 0.1193], ["H", "2a", 0.0837, 0.0377, 0.2686], ["H", "2a", 0.2382, 0.2602, 0.9092], ["H", "2a", 0.2103, 0.7216, 0.2467], ["H", "2a", 0.3748, 0.9212, 0.8724], ["H", "2a", 0.3632, 0.6489, 0.0436], ["V", "2a", 0.1377, 0.0503, 0.5628], ["V", "2a", 0.2716, 0.5442, 0.6395], ["V", "2a", 0.4627, 0.3283, 0.4404], ["C", "2a", 0.1511, 0.1669, 0.0944], ["C", "2a", 0.2339, 0.1375, 0.981], ["C", "2a", 0.2222, 0.8334, 0.169], ["C", "2a", 0.3109, 0.9495, 0.9617], ["C", "2a", 0.3057, 0.7965, 0.0569], ["O", "2a", 0.0115, 0.5438, 0.5872], ["O", "2a", 0.0268, 0.061, 0.6878], ["O", "2a", 0.2768, 0.8269, 0.579], ["O", "2a", 0.2762, 0.2708, 0.561], ["O", "2a", 0.3013, 0.5322, 0.8012], ["O", "2a", 0.3617, 0.4159, 0.2998], ["O", "2a", 0.5023, 0.542, 0.5716]], "relaxed_in": "r²SCAN+rVV10", "starting_structure": "a measured one from the Crystallography Open Database"}, "ground_state": {"method": "r²SCAN+rVV10", "program": "dft", "energy_above_hull_meV_per_atom": 144, "magnetic_order": "antiferromagnetic"}, "notes_on_the_results": {"notes": ["Electrons: 18.1 mₑ along b, 150 at 2° from c and 620 at 2° from the normal to the bc plane, with a harmonic mean of 47.1. Within the layers the mass runs from 18.1 mₑ along b to 560 along a, with a harmonic mean of 35.0, or 26.5 with the heavier counted as 50. Their density-of-states mass, with all bands and valleys, is 18.4 mₑ. At the edge's own wavevector, the next band of its spin lies 0.01 eV higher. Among the states within 0.1 eV of the edge, that vertical distance falls to zero.", "Holes: 22.8 mₑ along b, 120 along a and over 11000 normal to the ab plane, with a harmonic mean of 57. Within the layers the mass runs from 22.8 mₑ along b to 120 along a, with a harmonic mean of 38.4, or 31.3 with the heavier counted as 50. Their density-of-states mass, with all bands and valleys, is 12.5 mₑ. At the edge's own wavevector, the next band of its spin lies 0.11 eV lower. Among the states within 0.1 eV of the edge, that vertical distance falls to zero.", "The gap of these bands, 1.20 eV, is well under HSE06's, 3.04, but HSE06 can overstate the gaps of such compounds, so either may be the nearer.", "The magnetic cell is twice as large as the crystal's primitive cell. That folds the bands, so the next band can be the same one, brought from another wavevector."]}, "run_times": {"this_property": ["r²SCAN+rVV10 single point with band energies, 6 runs (88 atoms, 50 k-points, spin-polarised): from 2.1 min (bands at 2 k-points) to 15 min (bands at 320 k-points) on 16 vCPUs (AMD EPYC), summing to 49 min.", "BoltzTraP2, band interpolation and Boltzmann transport (88 atoms, 32 bands, 196 irreducible k-points): 5 s on 4 vCPUs (Intel Xeon).", "Together these used 13 vCPU-hours."]}}